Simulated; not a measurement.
{"formula": "CrIr4CuGa2", "space_group": "P4/mmm", "property": "Bader charges", "method": {"name": "r²SCAN, with Bader's analysis of the density", "program": "our DFT code", "known_error": "In our tests on over 100 crystals, our DFT code's and VASP's mean charges of an element differed by 0.01 e in the median, and by about 0.3 e at most, in perchlorates, where our DFT code's match a calculation with all the electrons."}, "notes": ["Sites are numbered by element in the order of the structure's list, and are given only where an element's atoms differ by 0.05 e or more.", "A Bader charge is not an oxidation state: in a salt it's usually smaller, and in an alloy it also counts how the atoms share the space.", "Our own script averages the atoms' charges, and gives any maximum of the density on a bond between two like atoms of a non-metal or metalloid to those atoms.", "Electrons between the atoms, as in an electride, count as an atom's unless the density has a maximum there.", "The values leave out spin–orbit coupling.", "The remaining notes are on the crystal's structure and ground state.", "r²SCAN puts the magnetic metals Cr, Fe and Co too low in energy beside many of their compounds, so one that has been made can seem unstable, most of all where that element is among its competing phases.", "r²SCAN can give a metal moments that are too large, or that the real one lacks, and can choose the wrong order."], "structure": {"cell": {"a": 4.234, "c": 6.02}, "sites": [["Cr", "1a", 0, 0, 0], ["Ir", "4i", 0, 0.5, 0.2489], ["Cu", "1d", 0.5, 0.5, 0.5], ["Ga", "1b", 0, 0, 0.5], ["Ga", "1c", 0.5, 0.5, 0]], "relaxed_in": "r²SCAN", "starting_structure": "a calculated one from the Open Quantum Materials Database"}, "values": {"mean_charges_e": {"Cr": 1.13, "Ir": -0.78, "Cu": 0.33, "Ga": 0.83}, "charges_of_unlike_sites_e": {"Ga1": 0.8, "Ga2": 0.86}, "mean_basin_volumes_Å3": {"Cr": 8.8, "Ir": 17.5, "Cu": 9.7, "Ga": 9.7}}, "ground_state": {"method": "r²SCAN", "program": "our DFT code", "energy_above_hull_meV_per_atom": 16, "magnetic_order": "antiferromagnetic"}, "run_times": {"this_property": ["Our DFT code, r²SCAN single point with Bader charges (16 atoms, 384 k-points, spin-polarised): 33 s on 16 vCPUs (AMD EPYC)."]}}